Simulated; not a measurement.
{"formula": "FeCoGa2", "space_group": "P4/mmm", "property": "relaxed structure and formation energy", "method": {"name": "r²SCAN", "program": "dft", "known_error": "On magnetic metals in our tests, it missed measured formation enthalpies by 0.08 eV per atom and volumes by 2% on average. Its competing phases and elements may have used any of our builds. Put on one zero, their energies agreed within 0.13 meV per atom in nine of ten, but about one magnetic run in fifty ended in another state."}, "notes": ["A learned potential took the relaxation's first steps, and DFT finished it. No distortion of lower symmetry was looked for, except any that an order of spins or orbitals brings, so the crystal may be unstable against one.", "The hull is built from a list of measured and predicted phases of these elements, in the same method. Most of those were relaxed by a learned potential and then loosely by DFT, which in a few left the potential's cell as it was.", "In our tests the cohesive energies of 22 transition metals missed by 0.4 eV per atom on average, and a compound carries its elements' errors in proportion.", "The states at the Fermi level are averaged over about 0.1 eV.", "The formation energy is relative to ferromagnetic bcc Fe, ferromagnetic fcc Co (lower in r²SCAN than its usual form) and α-Ga.", "The relaxed crystal is itself among the listed phases, one from the Materials Project.", "r²SCAN puts the magnetic metals Cr, Fe and Co too low in energy beside many of their compounds, so one that has been made can seem unstable, most of all where that element is among its competing phases. In our tests, the formation energies of CoSb, Co₂P, Zr₂Co, HfCo₂, FeGe, FeSi and Cr₃Si lay about 0.1 to 0.2 eV per atom above measured ones, but those of Pt's alloys with Cr or Fe (CrPt₃, FePt, FePt₃ and Fe₃Pt) lay about as far below.", "r²SCAN can give a metal moments that are too large, or that the real one lacks, and can choose the wrong order."], "caution": "Some of these results are doubtful; see the notes after them.", "structure": {"cell": {"a": 2.786, "c": 6.301}, "sites": [["Fe", "1a", 0, 0, 0], ["Co", "1b", 0, 0, 0.5], ["Ga", "2h", 0.5, 0.5, 0.2623]], "relaxed_in": "r²SCAN", "before_relaxation": {"source": "a calculated one from the Alexandria database", "space_group": "P4/mmm", "cell": {"a": 2.884, "c": 5.777}, "sites": [["Fe", "1a", 0, 0, 0], ["Co", "1b", 0, 0, 0.5], ["Ga", "2h", 0.5, 0.5, 0.2499]]}}, "values": {"formation_energy_eV_per_atom": -0.096, "energy_above_hull_meV_per_atom": 93, "cohesive_energy_eV_per_atom": 3.86, "band_gap_eV": 0.0, "states_at_fermi_level_per_eV_per_atom": 0.23, "unenhanced_sommerfeld_coefficient_mJ_per_K2_per_mol_of_atoms": 0.55, "density_g_per_cm3": 8.63, "volume_Å3_per_atom": 12.22, "magnetic_order": "antiferromagnetic", "kind_of_order_is_decided_in_this_method": false, "net_moment_μB_per_formula_unit": 0.0, "dimensions_of_bonding": 3, "is_polar": false, "nearest_neighbours_Å": {"Co–Ga": 2.47, "Fe–Ga": 2.57}, "neighbours": {"Fe": "8 Ga at 2.57 Å and 4 Fe at 2.79 Å", "Co": "8 Ga at 2.47 Å and 4 Co at 2.79 Å", "Ga": "4 Co at 2.47 Å, 4 Fe at 2.57 Å and 4 Ga at 2.79 Å"}, "shortest_distances_of_other_pairs_Å": {"Fe–Co": 3.15}, "lowest_mixture_of_other_formulas": [{"formula": "CoGa3", "space_group": "P4_2/mnm", "share_of_atoms": 0.5, "formation_energy_eV_per_atom": -0.187, "structure_is_from": "the Materials Project"}, {"formula": "Fe3Ga", "space_group": "Pm-3m", "share_of_atoms": 0.25, "formation_energy_eV_per_atom": -0.126, "structure_is_from": "the Materials Project"}, {"formula": "Co2FeGa", "space_group": "Fm-3m", "share_of_atoms": 0.25, "formation_energy_eV_per_atom": -0.252, "structure_is_from": "the Materials Project"}], "energy_above_that_mixture_meV_per_atom": 93}, "notes_on_the_results": {"notes": ["Learned potentials relaxed some other structures of this formula and put them higher, and DFT didn't calculate them, so one may still be lower. The nearest is in space group Fm-3m, and is estimated to lie about 45 meV per atom higher.", "The magnetic order is undecided, since the lowest states are too close to rank with confidence.", "Against the structure on which the magnetic orders were first compared, the lowest one's relaxation strains the crystal by up to 3.3% and shifts atoms by up to 0.05 Å.", "Its electrons could fill whole bands, but these overlap the next by at least 1.22 eV."]}, "run_times": {"relaxation_and_ground_state": ["The learned potential PET-OMat, first guess at the structure, which DFT may not use (4 atoms): 7 s on 4 vCPUs (AMD EPYC).", "r²SCAN single point (4 atoms, 192 k-points, spin-polarised): 10 s on 4 vCPUs (AMD EPYC).", "r²SCAN relaxation, with its SCF unconverged (4 atoms, 810 k-points, spin-polarised): 77 s on 4 vCPUs (AMD EPYC).", "r²SCAN relaxation (4 atoms, 810 k-points, spin-polarised, 10 steps): 3.0 min on 16 vCPUs (AMD EPYC).", "r²SCAN relaxation (4 atoms, 726 k-points, spin-polarised, 5 steps): 16 s on 4 vCPUs (AMD EPYC).", "r²SCAN relaxation, 5 runs (spin-polarised): from 12 s (8 atoms, 384 k-points, 6 steps) to 49 s (8 atoms, 400 k-points, 13 steps) on 16 vCPUs (AMD EPYC), summing to 2.1 min.", "r²SCAN single point, 21 runs (light settings): from 7 s (4 atoms, 864 k-points) to 26 s (8 atoms, 486 k-points, spin-polarised) on 4 vCPUs (AMD EPYC), summing to 4.7 min.", "r²SCAN single point, 4 runs (spin-polarised): from 9 s (16 atoms, 256 k-points, light settings) to 16 s (16 atoms, 384 k-points, light settings) on 16 vCPUs (AMD EPYC), summing to 50 s.", "r²SCAN single point with band energies (8 atoms, 2,016 k-points, bands at 209 k-points, spin-polarised): 23 s on 16 vCPUs (AMD EPYC).", "Together these used 2.1 vCPU-hours."]}}